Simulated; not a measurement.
{"material": "Ni(111) on MoSi₂(001) (molybdenum disilicide structure)", "family": "metal films on ceramics with which they would react", "design": {"metal": "Ni(111)", "substrate": "MoSi2(001)"}, "interface": "Ni(111) on MoSi₂(001) (molybdenum disilicide structure)", "metal_structure": "fcc", "model": "A clean film on a clean face, at 0 K. It is strained to a common cell with at least six of its atoms to a layer, and never to a smaller one or a multiple of that, even where the two lattices match, so it usually meets the face at many different sites. The work of adhesion is the work to part them, or twice the metal's surface energy if that is less. The contact angle follows from it by the Young–Dupré equation.", "method": "r²SCAN+rVV10 with PAW at 450 eV, in the DFT code. The learned potential PET-MAD searched for the face's reconstruction and the film's placing, and DFT relaxed the lowest that it found, with the ceramic's lower half held and the film's outer layers rigid. There is no dipole correction. Each material's crystal and surface energy, and an insulator's band edges, were calculated once beforehand, and aren't among this design's timed runs.", "check_against_measurements": {"summary": "This method failed its check. On 45 pairs that would react, changes in the work of adhesion were 1.3 J/m² from those of liquid drops, mostly read at second hand, where 0.45 was allowed and predicting none gives 0.94. Under half of the large changes had the right sign. The drops' works were divided by 0.78, for temperature. A real drop lies on the products of its reaction, while this film lies on the unreacted crystal. The angle was not scored, and the height and any barrier are unchecked.", "properties": {}}, "warnings": ["The pair was screened for reactions by a potential with no spin, which can miss this metal's."], "work_of_adhesion_J_per_m2": 4.52, "work_to_part_J_per_m2": 4.52, "work_to_part_before_sides_relax_J_per_m2": 4.82, "work_to_part_by_PET_MAD_J_per_m2": 4.23, "given_back_as_sides_relax_J_per_m2": {"film": 0.24, "ceramic": 0.05}, "contact_angle_degrees": 34, "metal_surface_energy_J_per_m2": 2.47, "ceramic_surface_energy_mean_of_both_faces_J_per_m2": 2.74, "first_layer_above_highest_ceramic_atom_angstrom": 1.76, "first_layer_to_nearest_ceramic_atom": {"Ni–Si": {"least_angstrom": 2.12, "mean_angstrom": 2.25, "film_atoms": 12, "film_atoms_near_the_least": 12, "near_means_within_angstrom": 0.35}, "Ni–Mo": {"least_angstrom": 2.91, "mean_angstrom": 3.24, "film_atoms": 12, "film_atoms_near_the_least": 7, "near_means_within_angstrom": 0.35}}, "in_the_top_angstrom_of_a_cell_of_the_bare_face": "1 Si", "area_angstrom2": 61.3, "film_principal_strains": [0.0255, -0.0424], "angle_as_laid_between_film_shortest_in_plane_bond_and_face_shortest_repeat_degrees": 0.0, "k_mesh": [4, 3, 1], "crystals": ["MoSi₂ is indexed in I4/mmm, with a = 3.197 Å, c = 7.811 Å, as DFT relaxed it. It started from the Crystallography Open Database's entry 1010282, which PET-MAD relaxed first."], "structure_relaxed_by_PET_MAD": {"cell_angstrom": [[3.197, 6.393, 0.0], [-6.393, 6.393, 0.0], [0.0, 0.0, 29.045]], "elements": ["Si", "Si", "Si", "Si", "Si", "Si", "Mo", "Mo", "Mo", "Mo", "Mo", "Mo", "Si", "Si", "Si", "Si", "Si", "Si", "Si", "Si", "Si", "Si", "Si", "Si", "Mo", "Mo", "Mo", "Mo", "Mo", "Mo", "Si", "Si", "Si", "Si", "Si", "Si", "Si", "Si", "Si", "Si", "Si", "Si", "Mo", "Mo", "Mo", "Mo", "Mo", "Mo", "Si", "Si", "Si", "Si", "Si", "Si", "Ni", "Ni", "Ni", "Ni", "Ni", "Ni", "Ni", "Ni", "Ni", "Ni", "Ni", "Ni", "Ni", "Ni", "Ni", "Ni", "Ni", "Ni", "Ni", "Ni", "Ni", "Ni", "Ni", "Ni", "Ni", "Ni", "Ni", "Ni", "Ni", "Ni", "Ni", "Ni", "Ni", "Ni", "Ni", "Ni", "Ni", "Ni", "Ni", "Ni", "Ni", "Ni", "Ni", "Ni", "Ni", "Ni", "Ni", "Ni"], "positions_angstrom": [[-1.598, 4.795, 5.5], [-1.598, 7.992, 5.5], [-4.795, 4.795, 5.5], [-4.795, 7.992, 5.5], [1.598, 4.795, 5.5], [-1.598, 1.599, 5.5], [-3.197, 3.197, 6.724], [-3.197, 6.394, 6.724], [-3.197, 9.59, 6.724], [0.0, 0.0, 6.724], [0.0, 3.197, 6.724], [0.0, 6.394, 6.724], [-1.598, 4.795, 8.0], [-1.598, 7.992, 8.0], [-4.795, 4.795, 8.0], [-4.795, 7.992, 8.0], [1.599, 4.795, 8.0], [-1.598, 1.599, 8.0], [-3.196, 3.197, 9.302], [-3.196, 6.394, 9.302], [-3.196, 9.59, 9.302], [-6.393, 6.394, 9.302], [0.0, 3.197, 9.302], [0.0, 6.394, 9.302], [-1.598, 4.795, 10.603], [-1.598, 7.992, 10.603], [-4.795, 4.795, 10.603], [-4.795, 7.992, 10.603], [1.598, 4.795, 10.603], [-1.598, 1.598, 10.603], [-3.195, 3.195, 11.887], [-3.197, 6.396, 11.905], [-3.199, 9.594, 11.886], [-6.389, 6.386, 11.9], [0.0, 3.198, 11.888], [-0.004, 6.402, 11.899], [-1.596, 4.812, 13.204], [-1.609, 7.991, 13.218], [-4.782, 4.796, 13.218], [-4.798, 7.978, 13.205], [1.583, 4.815, 13.201], [-1.584, 1.578, 13.198], [-3.161, 3.186, 14.428], [-3.198, 6.396, 14.519], [-3.233, 9.602, 14.426], [-6.384, 6.365, 14.496], [-0.003, 3.196, 14.445], [-0.01, 6.42, 14.496], [-1.562, 4.781, 15.721], [-1.642, 8.184, 15.752], [-4.747, 4.61, 15.752], [-4.834, 8.013, 15.724], [1.524, 4.785, 15.733], [-1.525, 1.592, 15.722], [-4.662, 20.112, 17.688], [-3.332, 18.101, 17.393], [-2.011, 15.994, 17.359], [-7.002, 20.252, 17.56], [-5.856, 18.107, 17.519], [-4.455, 15.967, 17.346], [-3.103, 13.86, 17.385], [-8.184, 18.208, 17.698], [-3.651, 22.32, 17.337], [-2.332, 20.196, 17.64], [-0.913, 18.163, 17.656], [-6.017, 22.427, 17.315], [-4.867, 21.645, 19.505], [-3.497, 19.473, 19.614], [-2.187, 17.376, 19.526], [-7.254, 21.675, 19.49], [-5.928, 19.486, 19.599], [-4.576, 17.369, 19.487], [-3.26, 15.267, 19.46], [-8.324, 19.57, 19.584], [-6.969, 17.343, 19.556], [-5.661, 15.265, 19.512], [-1.102, 19.538, 19.591], [-6.166, 23.757, 19.586], [-5.003, 23.029, 21.544], [-3.671, 20.898, 21.544], [-2.339, 18.767, 21.544], [-1.007, 16.636, 21.544], [-6.068, 20.898, 21.544], [-4.736, 18.767, 21.544], [-3.404, 16.636, 21.544], [-2.072, 14.505, 21.544], [-7.134, 18.767, 21.544], [-5.802, 16.636, 21.544], [-4.47, 14.505, 21.544], [-3.138, 12.374, 21.544], [-4.825, 20.188, 23.545], [-3.493, 18.057, 23.545], [-2.161, 15.926, 23.545], [-7.223, 20.188, 23.545], [-5.891, 18.057, 23.545], [-4.559, 15.926, 23.545], [-3.227, 13.794, 23.545], [-8.288, 18.057, 23.545], [-3.76, 22.319, 23.545], [-2.428, 20.188, 23.545], [-1.096, 18.057, 23.545], [-6.157, 22.319, 23.545]]}, "structure_relaxed_by_DFT": {"cell_angstrom": [[3.197, 6.393, 0.0], [-6.393, 6.393, 0.0], [0.0, 0.0, 29.045]], "elements": ["Si", "Si", "Si", "Si", "Si", "Si", "Mo", "Mo", "Mo", "Mo", "Mo", "Mo", "Si", "Si", "Si", "Si", "Si", "Si", "Si", "Si", "Si", "Si", "Si", "Si", "Mo", "Mo", "Mo", "Mo", "Mo", "Mo", "Si", "Si", "Si", "Si", "Si", "Si", "Si", "Si", "Si", "Si", "Si", "Si", "Mo", "Mo", "Mo", "Mo", "Mo", "Mo", "Si", "Si", "Si", "Si", "Si", "Si", "Ni", "Ni", "Ni", "Ni", "Ni", "Ni", "Ni", "Ni", "Ni", "Ni", "Ni", "Ni", "Ni", "Ni", "Ni", "Ni", "Ni", "Ni", "Ni", "Ni", "Ni", "Ni", "Ni", "Ni", "Ni", "Ni", "Ni", "Ni", "Ni", "Ni", "Ni", "Ni", "Ni", "Ni", "Ni", "Ni", "Ni", "Ni", "Ni", "Ni", "Ni", "Ni", "Ni", "Ni", "Ni", "Ni", "Ni", "Ni"], "positions_angstrom": [[-1.598, 4.795, 5.5], [-1.598, 7.992, 5.5], [-4.795, 4.795, 5.5], [-4.795, 7.992, 5.5], [1.598, 4.795, 5.5], [-1.598, 1.599, 5.5], [-3.197, 3.197, 6.724], [-3.197, 6.394, 6.724], [-3.197, 9.59, 6.724], [0.0, 0.0, 6.724], [0.0, 3.197, 6.724], [0.0, 6.394, 6.724], [-1.598, 4.795, 8.0], [-1.598, 7.992, 8.0], [-4.795, 4.795, 8.0], [-4.795, 7.992, 8.0], [1.599, 4.795, 8.0], [-1.598, 1.599, 8.0], [-3.196, 3.197, 9.302], [-3.196, 6.394, 9.302], [-3.196, 9.59, 9.302], [-6.393, 6.394, 9.302], [0.0, 3.197, 9.302], [0.0, 6.394, 9.302], [-1.598, 4.795, 10.603], [-1.598, 7.992, 10.603], [-4.795, 4.795, 10.603], [-4.795, 7.992, 10.603], [1.598, 4.795, 10.603], [-1.598, 1.598, 10.603], [-3.198, 3.195, 11.893], [-3.197, 6.394, 11.909], [-3.195, 9.592, 11.893], [-6.388, 6.387, 11.906], [0.001, 3.196, 11.897], [-0.004, 6.4, 11.905], [-1.595, 4.813, 13.218], [-1.608, 7.986, 13.226], [-4.782, 4.801, 13.228], [-4.799, 7.976, 13.221], [1.583, 4.82, 13.216], [-1.582, 1.573, 13.216], [-3.166, 3.188, 14.453], [-3.196, 6.396, 14.546], [-3.224, 9.6, 14.448], [-6.384, 6.365, 14.527], [-0.002, 3.196, 14.484], [-0.008, 6.419, 14.524], [-1.574, 4.789, 15.72], [-1.642, 8.172, 15.751], [-4.742, 4.621, 15.755], [-4.82, 8.014, 15.732], [1.532, 4.787, 15.731], [-1.536, 1.59, 15.728], [-4.673, 20.123, 17.703], [-3.344, 18.103, 17.414], [-2.023, 16.001, 17.376], [-7.022, 20.244, 17.59], [-5.854, 18.108, 17.54], [-4.46, 15.969, 17.357], [-3.102, 13.859, 17.409], [-8.189, 18.191, 17.714], [-3.658, 22.32, 17.361], [-2.327, 20.196, 17.659], [-0.927, 18.156, 17.667], [-6.024, 22.418, 17.336], [-4.876, 21.64, 19.534], [-3.508, 19.471, 19.634], [-2.192, 17.368, 19.554], [-7.271, 21.663, 19.524], [-5.93, 19.483, 19.628], [-4.588, 17.364, 19.519], [-3.272, 15.254, 19.491], [-8.332, 19.554, 19.612], [-6.981, 17.343, 19.587], [-5.667, 15.255, 19.542], [-1.117, 19.524, 19.621], [-6.176, 23.752, 19.614], [-4.996, 23.032, 21.579], [-3.664, 20.901, 21.579], [-2.332, 18.77, 21.579], [-1.0, 16.639, 21.579], [-6.061, 20.901, 21.579], [-4.729, 18.77, 21.579], [-3.397, 16.639, 21.579], [-2.065, 14.508, 21.579], [-7.127, 18.77, 21.579], [-5.795, 16.639, 21.579], [-4.463, 14.508, 21.579], [-3.131, 12.376, 21.579], [-4.818, 20.191, 23.581], [-3.486, 18.06, 23.581], [-2.154, 15.928, 23.581], [-7.216, 20.191, 23.581], [-5.884, 18.06, 23.581], [-4.552, 15.928, 23.581], [-3.22, 13.797, 23.581], [-8.281, 18.06, 23.581], [-3.752, 22.322, 23.581], [-2.42, 20.191, 23.581], [-1.088, 18.06, 23.581], [-6.15, 22.322, 23.581]]}, "notes_on_the_results": {"warnings": ["By PET-MAD's energies of known phases, these two would react, by 0.32 eV an atom. This is their contact before any new phase has grown."]}, "run_times": ["search of a film's placings with PET-MAD (102 atoms): 68 s on 16 vCPUs (Intel Xeon).", "r²SCAN+rVV10 relaxation of a slab (102 atoms): 388 s on 60 vCPUs (AMD EPYC).", "r²SCAN+rVV10 relaxation of a slab, 4 runs (48 to 54 atoms): 21 to 873 s each on 16 vCPUs (AMD EPYC, Intel Xeon)."]}